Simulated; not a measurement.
{"formula": "Mg4Pd5Zn", "space_group": "P4/mmm", "property": "electric field gradients and quadrupole couplings", "method": {"name": "r²SCAN", "program": "our DFT code", "known_error": "In our tests on 74 crystals, 83 quadrupole couplings of various elements lay typically 10% from the measured ones, and within 25% four times in five, though small ones can be far off."}, "notes": ["The gradients are for atoms at rest. Vzz is the tensor's principal value of largest size. A coupling is the size of eQVzz/h, for the isotope's tabulated quadrupole moment Q (Stone, IAEA, INDC(NDS)-0833, 2021). A site's number counts its element's sites in the structure's order."], "caution": "Some of these results are doubtful; see the notes after them.", "structure": {"cell": {"a": 3.023, "c": 16.76}, "sites": [["Mg", "2g", 0, 0, 0.1021], ["Mg", "2g", 0, 0, 0.3059], ["Pd", "1c", 0.5, 0.5, 0], ["Pd", "2h", 0.5, 0.5, 0.2044], ["Pd", "2h", 0.5, 0.5, 0.4087], ["Zn", "1b", 0, 0, 0.5]], "relaxed_in": "r²SCAN", "starting_structure": "a calculated one from the Alexandria database"}, "values": {"sites": {"Mg1": {"Vzz_1e21_V_per_m2": -0.58, "asymmetry": 0.0, "isotope": "25Mg", "quadrupole_coupling_size_MHz": 2.78, "highest_NQR_line_MHz": 0.835}, "Mg2": {"Vzz_1e21_V_per_m2": -0.36, "asymmetry": 0.0, "isotope": "25Mg", "quadrupole_coupling_size_MHz": 1.74, "highest_NQR_line_MHz": 0.522}, "Pd1": {"Vzz_1e21_V_per_m2": 4.54, "asymmetry": 0.0, "isotope": "105Pd", "quadrupole_coupling_size_MHz": 72.5, "highest_NQR_line_MHz": 21.7}, "Pd2": {"Vzz_1e21_V_per_m2": 4.33, "asymmetry": 0.0, "isotope": "105Pd", "quadrupole_coupling_size_MHz": 69.0, "highest_NQR_line_MHz": 20.7}, "Pd3": {"Vzz_1e21_V_per_m2": 1.53, "asymmetry": 0.0, "isotope": "105Pd", "quadrupole_coupling_size_MHz": 24.4, "highest_NQR_line_MHz": 7.32}, "Zn": {"Vzz_1e21_V_per_m2": -1.45, "asymmetry": 0.0, "Vzz_axis": "along c", "isotope": "67Zn", "quadrupole_coupling_size_MHz": 4.28, "highest_NQR_line_MHz": 1.28}}}, "ground_state": {"method": "r²SCAN", "program": "our DFT code", "energy_above_hull_meV_per_atom": 4, "magnetic_order": "none"}, "notes_on_the_results": {"notes": ["The gradient at Pd1, Pd2 and Pd3 is what is left of large parts that cancel. In our repeats of gradients over 0.3 × 10²¹ V/m² that passed our other checks, our DFT code's and VASP's sizes differed by over a quarter at 3 of 36 sites of Pd and 12 of 55 of Pt.", "At Mg1, Mg2, Pd1, Pd2 and Pd3, a coarser mesh of k-points may change the gradient by up to a quarter, or by 0.04 × 10²¹ V/m² where it is small."]}, "run_times": {"this_property": ["Our DFT code, r²SCAN single point with electric field gradients, 2 runs (10 atoms): 15 s (1,350 k-points) and 20 s (2,646 k-points) on 16 vCPUs (Intel Xeon)."]}}